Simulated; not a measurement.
{"formula": "Ba3Au4Bi2", "space_group": "C2/m", "property": "relaxed structure and formation energy", "method": {"name": "r²SCAN+rVV10", "program": "our DFT code"}, "notes": ["A learned potential took the relaxation's first steps, and DFT finished it. No distortion of lower symmetry was looked for, except any that an order of spins or orbitals brings, so the crystal may be unstable against one.", "The values with spin–orbit coupling rest on a further run, with no atom moved. All the others leave it out. In our tests on six compounds, our DFT code and VASP differed by 0.01 eV per atom on average in the coupling's effect on the formation energy.", "The hull is built from a list of measured and predicted phases of these elements, in the same method. Most of those were relaxed by a learned potential and then loosely by DFT, which in a few left the potential's cell as it was.", "In our tests the cohesive energies of 22 transition metals missed by 0.4 eV per atom on average, and a compound carries its elements' errors in proportion.", "Without spin–orbit coupling, which lowers free atoms of Tl, Pb, Bi and Po, the cohesive energy is too high.", "The states at the Fermi level are averaged over about 0.1 eV.", "A label such as Ba1 counts that element's sites, in the structure's order.", "The formation energy is relative to bcc Ba, fcc Au and rhombohedral Bi.", "Our list of phases has no other structure of this formula, so none was compared."], "values": {"formation_energy_eV_per_atom": -0.825, "energy_above_hull_meV_per_atom": 44, "cohesive_energy_eV_per_atom": 3.83, "band_gap_eV": 0.0, "states_at_fermi_level_per_eV_per_atom": 0.33, "unenhanced_sommerfeld_coefficient_mJ_per_K2_per_mol_of_atoms": 0.77, "density_g_per_cm3": 9.69, "volume_Å3_per_atom": 30.82, "magnetic_order": "none", "formation_energy_with_spin_orbit_eV_per_atom": -0.81, "band_gap_with_spin_orbit_eV": 0.0, "states_at_fermi_level_with_spin_orbit_per_eV_per_atom": 0.36, "dimensions_of_bonding": 3, "is_polar": false, "nearest_neighbours_Å": {"Au–Au": 2.72, "Au–Bi": 2.84, "Ba–Au": 3.53}, "neighbours": {"Ba1": "8 Au (2 at 3.58, 4 at 3.62 and 2 at 3.68 Å) and 4 Bi at 3.60 Å", "Ba2": "8 Au at 3.53 to 3.74 Å and 4 Bi (1 at 3.58, 2 at 3.61 and 1 at 3.65 Å)", "Au1": "1 Au at 2.72 Å, 2 Bi at 2.84 Å and 6 Ba at 3.53 to 3.74 Å", "Au2": "2 Au at 2.75 Å, 1 Bi at 2.92 Å and 6 Ba (1 at 3.53, 3 at 3.58 and 2 at 3.62 Å)", "Bi": "3 Au (2 at 2.84 and 1 at 2.92 Å) and 6 Ba at 3.58 to 3.65 Å"}, "lowest_mixture_of_other_formulas": [{"formula": "BaAuBi", "space_group": "P6_3/mmc", "share_of_atoms": 0.667, "formation_energy_eV_per_atom": -0.918}, {"formula": "BaAu2", "space_group": "P6/mmm", "share_of_atoms": 0.333, "formation_energy_eV_per_atom": -0.771, "structure_is_from": "the Materials Project"}], "energy_above_that_mixture_meV_per_atom": 44}, "structure": {"cell": {"a": 12.393, "b": 4.828, "c": 9.655, "beta": 106.21}, "sites": [["Ba", "2a", 0, 0, 0], ["Ba", "4i", 0.3372, 0, 0.3286], ["Au", "4i", 0.0539, 0, 0.3948], ["Au", "4i", 0.275, 0, 0.9486], ["Bi", "4i", 0.387, 0, 0.7199]], "relaxed_in": "r²SCAN+rVV10", "before_relaxation": {"source": "a calculated one from the Alexandria database", "space_group": "C2/m", "cell": {"a": 12.59, "b": 4.927, "c": 9.815, "beta": 105.71}, "sites": [["Ba", "2a", 0, 0, 0], ["Ba", "4i", 0.3368, 0, 0.3288], ["Au", "4i", 0.0544, 0, 0.3941], ["Au", "4i", 0.2755, 0, 0.9495], ["Bi", "4i", 0.3872, 0, 0.7199]]}}, "notes_on_the_results": {"notes": ["The relaxed crystal is itself among the listed phases, one from Alexandria.", "No lower state came from starting with parallel spins."], "on_the_method": {"known_error": "On compounds with a large volume per atom in our tests, it missed measured formation enthalpies by 0.06 eV per atom and volumes by 1.7% on average. Its competing phases and elements may have used any of our builds. Put on one zero, their energies agreed within 0.13 meV per atom in nine of ten, but about one magnetic run in fifty ended in another state."}}, "run_times": {"relaxation_and_ground_state": ["The learned potential PET-MAD, first guess at the structure, which DFT may not use (9 atoms): 17 s on 4 vCPUs (AMD EPYC).", "Our DFT code, r²SCAN+rVV10 single point, 2 runs (9 atoms): 12 s (120 k-points, light settings) and 16 s (30 k-points, spin-polarised) on 4 vCPUs (AMD EPYC).", "Our DFT code, r²SCAN+rVV10 single point, 3 runs (9 atoms): from 8 s (120 k-points, spin-polarised, light settings) to 15 s (384 k-points) on 16 vCPUs (AMD EPYC), summing to 32 s.", "Our DFT code, r²SCAN+rVV10 relaxation (9 atoms, 162 k-points, 5 steps): 19 s on 16 vCPUs (AMD EPYC).", "Our DFT code, r²SCAN+rVV10 single point with band energies (9 atoms, 192 k-points, bands at 229 k-points): 19 s on 16 vCPUs (AMD EPYC).", "Our DFT code, r²SCAN+rVV10 single point with density of states (9 atoms, 81 k-points, 648-point k-mesh for the density of states): 13 s on 16 vCPUs (AMD EPYC).", "Our DFT code, r²SCAN+rVV10+SOC single point with density of states (9 atoms, 81 k-points, 648-point k-mesh for the density of states): 47 s on 16 vCPUs (AMD EPYC).", "Together these used 38 vCPU-minutes."]}}